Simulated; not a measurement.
{"formula": "Ba2TeSe", "space_group": "R-3m", "property": "lattice thermal conductivity", "of": {"temperature_K": 600}, "method": {"name": "the phonons' Boltzmann equation with three-phonon, four-phonon and isotope scattering, and wave-like tunnelling between branches, on forces from r²SCAN+rVV10", "program": "The DFT code, phono3py 4.13 and FourPhonon 1.3, with our own scripts for the force constants", "known_error": "In our test of r²SCAN near 300 K on 44 crystals that are bonded in three dimensions, it lay typically 13% above single crystals' measured values and 50% above polycrystals', and one in ten was off by a factor of 2."}, "notes": ["Te and Se are ordered here on sites with like surroundings, over which a real sample may mix them at random. The conductivity is the ordered model's. Scattering by disorder is left out, so the disordered alloy's may be several times lower, above all where it mixes unlike masses.", "The conductivity is a mean over directions, for the perfect lattice as it is at 0 K, whether or not that survives to this temperature.", "The force constants were fitted to the forces in 108 randomly displaced supercells, with Born charges found by perturbation theory with r²SCAN.", "The strongest bonds set the cubic forces' share, which says little of a loosely held atom.", "The carriers' medians are weighted by the heat that each mode carries, and that of the free path needn't be the product of the other two. These medians follow whichever modes still carry the heat, so more scattering can raise them.", "Branches are counted from the lowest at each wavevector.", "The phonons' mesh has 3,249 wavevectors, and a listed mode's share of the heat is that of all its equivalent wavevectors together. The modes nearest Γ also stand for the longer waves that the mesh misses, so their shares, and those of the lowest frequencies, depend on the mesh. The four-phonon rates are sampled at random, so the lifetime and share of a mode that is scattered mostly that way can be far off.", "Tunnelling between branches is in the conductivity, and is left out of the shares of the heat and of the medians.", "Wavevectors q are in the reciprocal axes of the conventional cell.", "The values leave out spin–orbit coupling.", "The remaining notes are on the crystal's structure and ground state.", "The gap in r²SCAN+rVV10 is typically 20 to 30% too narrow, by our tests.", "With spin–orbit coupling a gap in r²SCAN+rVV10 is usually too narrow, so it needn't be nearer the real one than the gap without."], "structure": {"cell": {"a": 4.81, "c": 23.646}, "sites": [["Ba", "6c", 0, 0, 0.2451], ["Te", "3a", 0, 0, 0], ["Se", "3b", 0, 0, 0.5]], "relaxed_in": "r²SCAN+rVV10", "starting_structure": "a calculated one from the Alexandria database"}, "values": {"conductivity_W_per_m_K": 2.5, "conductivity_by_axis_W_per_m_K": {"a": 2.4, "b": 2.4, "c": 2.8}, "isotopically_pure_conductivity_W_per_m_K": 2.5, "conductivity_in_100_nm_grains_W_per_m_K": 2.1, "conductivity_by_axis_within_one_100_nm_grain_W_per_m_K": {"a": 2.0, "b": 2.0, "c": 2.2}, "frequency_below_which_heat_is_carried_in_100_nm_grains_cm-1": {"50%": 52, "90%": 89}, "percent_of_heat_by_the_lowest_three_branches_in_100_nm_grains": 67, "lattice_thermal_diffusivity_mm2_per_s": 2.4, "isochoric_heat_capacity_MJ_per_m3_K": 1.04, "heat_carriers": {"median_free_path_nm": 13, "median_speed_km_per_s": 1.7, "median_lifetime_ps": 7.1, "percent_of_heat_capacity_that_carries_half_the_heat": 6.5}, "frequency_below_which_heat_is_carried_cm-1": {"50%": 49, "90%": 86}, "percent_of_heat_by_frequency_cm-1": {"0 to 20": 13, "20 to 30": 11, "30 to 40": 13, "40 to 50": 15, "50 to 60": 14, "60 to 70": 10, "70 to 80": 8, "80 to 90": 8, "90 to 100": 3, "over 100": 5}, "percent_of_heat_by_branch": {"1": 30, "2": 23, "3": 18, "4": 7, "5": 12, "6": 4, "7 to 12": 6}, "modes_that_carry_the_most_heat": [{"branch": 1, "at": "q = (1/19, 1/19, 0)", "equivalent_wavevectors": 6, "frequency_cm-1": 12, "speed_km_per_s": 1.6, "lifetime_ps": 170, "percent_of_heat": 1.3}, {"branch": 3, "at": "q = (0, 0, 1/3)", "equivalent_wavevectors": 2, "frequency_cm-1": 15, "speed_km_per_s": 3.3, "lifetime_ps": 80, "percent_of_heat": 1.3}, {"branch": 1, "at": "q = (0, 1/19, 1/3)", "equivalent_wavevectors": 6, "frequency_cm-1": 11, "speed_km_per_s": 1.8, "lifetime_ps": 100, "percent_of_heat": 1.1}, {"branch": 1, "at": "q = (1/19, 1/19, 2/3)", "equivalent_wavevectors": 12, "frequency_cm-1": 19, "speed_km_per_s": 1.6, "lifetime_ps": 93, "percent_of_heat": 1.1}, {"branch": 2, "at": "q = (1/19, 0, 1/3)", "equivalent_wavevectors": 6, "frequency_cm-1": 11, "speed_km_per_s": 2.0, "lifetime_ps": 78, "percent_of_heat": 1.0}, {"branch": 3, "at": "q = (1/19, 0, 0)", "equivalent_wavevectors": 6, "frequency_cm-1": 15, "speed_km_per_s": 3.8, "lifetime_ps": 20, "percent_of_heat": 1.0}, {"branch": 1, "at": "q = (1/19, 0, 1/3)", "equivalent_wavevectors": 6, "frequency_cm-1": 11, "speed_km_per_s": 1.8, "lifetime_ps": 73, "percent_of_heat": 0.8}, {"branch": 3, "at": "q = (0, 1/19, 1/3)", "equivalent_wavevectors": 6, "frequency_cm-1": 22, "speed_km_per_s": 3.4, "lifetime_ps": 19, "percent_of_heat": 0.8}], "heat_capacity_weighted_anharmonic_linewidth_percent_of_frequency": 2.7, "that_linewidth_without_four_phonon_scattering_percent": 1.2, "cubic_forces_at_classical_thermal_displacements_percent_of_harmonic": 28, "four_phonon_percent_of_heat_carrying_phonons_scattering": 23, "tunnelling_percent_of_conductivity": 4}, "ground_state": {"method": "r²SCAN+rVV10", "program": "dft", "energy_above_hull_meV_per_atom": 12, "magnetic_order": "none"}, "notes_on_the_results": {"notes": ["The conductivity would be 50% higher without four-phonon scattering, and 4% lower in the relaxation-time approximation. The rise without four-phonon scattering is more than those collisions' share suggests, partly since it rests on modes with little other scattering, which are sampled coarsely.", "Our own correction for the longest sound waves, which phono3py's mesh samples poorly, gives 4% of the conductivity.", "The grains' walls are taken to scatter every phonon. The conductivity in grains includes 0.11 W/(m K) of tunnelling, which was calculated again with the walls' scattering added to the modes' widths. The values by axis within one grain include tunnelling.", "Tunnelling isn't calculated again for the mean values without four-phonon scattering and with one isotope of each element, but is held at 0.11 W/(m K).", "By the fitted force constants, the lowest optical mode at Γ is 74 cm⁻¹, moving the atoms mostly perpendicular to c, with 100% of its kinetic energy on Ba; and the lowest mode of the waves that double the cell, at q = (0, 0, 3/2), is 45 cm⁻¹, moving the atoms mostly perpendicular to c, with 58% of its kinetic energy on Ba and 42% on Te. A mode can be low because its atoms are heavy, so these shares needn't show which atom is held most loosely.", "A separate calculation of its harmonic spectrum, by frozen waves, found no imaginary mode at its own wavevectors."]}, "run_times": {"this_property": ["Drawing of randomly displaced supercells: 1 s on 4 vCPUs (AMD EPYC).", "r²SCAN+rVV10 single point, 50 runs: from 12 s (16 atoms, 2×2×2 k-mesh) to 29 s (32 atoms, 4 k-points) on 4 vCPUs (AMD EPYC), summing to 17 min.", "r²SCAN+rVV10 single point, 62 runs: from 8 s (24 atoms, 2×2×2 k-mesh) to 21 s (32 atoms, 18 k-points) on 16 vCPUs, summing to 12 min.", "r²SCAN DFPT permittivity and Born charges with their ground state (4 atoms, 108 k-points, further k-points of its own for the field's response): 23 s on 4 vCPUs (AMD EPYC).", "phono3py and FourPhonon, phonon Boltzmann transport with three-phonon scattering and randomly sampled four-phonon processes, after a fit of force constants to given forces (4 atoms, 3,249 three-phonon q-points): 3.1 min on 16 vCPUs (AMD EPYC).", "Together these used 5.1 vCPU-hours."]}}